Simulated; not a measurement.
{"formula": "EuCoSiN", "space_group": "P4/nmm", "property": "electric field gradients and quadrupole couplings", "method": {"name": "r²SCAN", "program": "dft", "known_error": "In our tests on 74 crystals, none a known magnet or with a U, 83 quadrupole couplings lay typically 10% from the measured ones, but small ones can be far off, and in four salts with nearly degenerate d orbitals Fe's Mössbauer splittings were mostly 1.6 to 3 times too large."}, "notes": ["The gradients are for atoms at rest. Vzz is the tensor's principal value of largest size. A coupling is the size of eQVzz/h, for the isotope's tabulated quadrupole moment Q (Stone, IAEA, INDC(NDS)-0833, 2021).", "Spin–orbit coupling is left out, which can move the gradients at and beside Eu. In our tests it moved some heavy elements' by next to nothing, and Bi's in Bi₂Se₃ by over half.", "The gradients are those of the magnetic state, whose order, uneven filling of the orbitals or slight distortion can give a site a gradient or an asymmetry that the structure's symmetry forbids. Where it makes a site's atoms differ, the largest is given. An NQR line leaves out the hyperfine field of that order, which would split it.", "The remaining notes are on the crystal's structure and ground state.", "r²SCAN can make the volume of a compound of divalent Eu 5% too small. It also binds trivalent Eu too weakly, by about 0.6 eV for each Eu atom beyond its usual error, in our test against measurement.", "r²SCAN can choose the wrong magnetic order in a metal."], "caution": "Some of these results are doubtful; see the notes after them.", "values": {"sites": {"Eu": {"Vzz_1e21_V_per_m2": null}, "Co": {"Vzz_1e21_V_per_m2": 0.56, "asymmetry": 0.0, "Vzz_axis": "along c", "isotope": "59Co", "quadrupole_coupling_size_MHz": 5.69, "highest_NQR_line_MHz": 1.22}, "Si": {"Vzz_1e21_V_per_m2": -2.49, "asymmetry": 0.0}, "N": {"Vzz_1e21_V_per_m2": 0.09, "asymmetry": 0.0, "isotope": "14N", "quadrupole_coupling_size_MHz": 0.044, "highest_NQR_line_MHz": 0.033}}}, "structure": {"origin_choice": 2, "cell": {"a": 3.728, "c": 8.262}, "sites": [["Eu", "2c", 0.25, 0.25, 0.3462], ["Co", "2a", 0.75, 0.25, 0], ["Si", "2c", 0.25, 0.25, 0.8508], ["N", "2c", 0.25, 0.25, 0.6406]], "relaxed_in": "r²SCAN", "starting_structure": "a guess, made by putting other elements into another crystal's structure, and relaxing or resizing it with learned potentials"}, "ground_state": {"method": "r²SCAN", "program": "dft", "energy_above_hull_meV_per_atom": 0, "magnetic_order": "antiferromagnetic"}, "notes_on_the_results": {"notes": ["In 10²¹ V/m², Vzz comes out as +0.12 (asymmetry 0.00) at Eu. That isn't given as a value, since the f shell isn't half full, and this calculation can't be relied on for which of its orbitals are filled.", "By Löwdin's projections, Co's d orbitals hold 8.03 electrons, and dxy + dx²−y² − (dxz + dyz)/2 − dz² is −0.11, with z along the axis of Vzz. These counts move charge from anions to cations, so they compare only between sites with like neighbours, and to about 0.03 electron. A positive imbalance makes Vzz more positive, but uneven p orbitals, which aren't counted, often outweigh it.", "At Si and N, a coarser mesh of k-points may change the gradient by up to a quarter, or by 0.04 × 10²¹ V/m² where it is small.", "The remaining notes are on the crystal's structure and ground state.", "r²SCAN puts europium's filled 4f states too high, which often closes a gap. In that functional the crystal's electrons nearly fill whole bands, so the real one may well be a semiconductor."]}, "run_times": {"this_property": ["r²SCAN single point with electric field gradients, 2 runs (16 atoms, spin-polarised): 73 s (864 k-points) and 73 s (507 k-points) on 16 vCPUs (Intel Xeon).", "r²SCAN single point (16 atoms, 392 k-points, spin-polarised): 35 s on 16 vCPUs (AMD EPYC).", "Together these used 48 vCPU-minutes."]}}